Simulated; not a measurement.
{"formula": "BiFeO3", "space_group": "R3c", "property": "cell", "units": {"volume": "Å³ per atom", "a": "Å", "c": "Å"}, "notes": ["The measured volume is a single paper's, mostly at room temperature, and other papers' can differ from it by 1 or 2%.", "A calculated cell leaves out zero-point and thermal expansion, unless its method names them.", "The starting structure is a measured one from the Crystallography Open Database, with 10 atoms in the primitive cell.", "The ground states with a U are in r²SCAN+U (U = 2.5 eV on Fe) and PBE+U (U = 3.5 eV on Fe).", "Each ground state has the lowest of a few collinear magnetic orders, which needn't be the real crystal's.", "A method without structure_from relaxed the crystal itself. Its time sums all of its runs on this crystal, with any search of magnetic orders. A method with structure_from starts from that ground state, whose runs its time leaves out, and so does one with relaxed_again_from, which then relaxes the crystal by its own method. Runs on elements and free atoms, which many crystals share, are mostly left out too. Machines differ, so like runs' times can differ severalfold. K-points are counted before symmetry."], "calculated": {"the local density approximation": [{"method": "LDA", "program": "our DFT code", "values": {"volume": 11.58, "a": 5.482, "c": 13.35}, "magnetic_order": "antiferromagnetic", "vCPU_hours": 2.6, "longest_run": "Our DFT code, LDA single point (10 atoms, 5×5×5 k-mesh, spin-polarised, light settings): 7.0 min on 4 vCPUs (Intel Xeon)"}], "GGAs": [{"method": "AM05", "program": "VASP 6.6.1", "values": {"volume": 12.21, "a": 5.551, "c": 13.731}, "magnetic_order": "antiferromagnetic"}, {"method": "BLYP", "program": "our DFT code", "values": {"volume": 13.6}, "magnetic_order": "antiferromagnetic", "vCPU_hours": 2.1, "longest_run": "Our DFT code, BLYP relaxation (10 atoms, 300 k-points, spin-polarised, 13 steps): 2.6 min on 16 vCPUs (Intel Xeon)", "notes_on_the_results": {"notes": ["Its relaxed structure has space group Cc."]}}, {"method": "PBE", "program": "our DFT code", "values": {"volume": 12.8, "a": 5.62, "c": 14.035}, "magnetic_order": "antiferromagnetic", "vCPU_hours": 1.4, "longest_run": "Our DFT code, PBE single point with band energies (10 atoms, 300 k-points, bands at 260 k-points, spin-polarised): 72 s on 16 vCPUs (Intel Xeon)"}, {"method": "PBEsol", "program": "our DFT code", "values": {"volume": 12.11, "a": 5.544, "c": 13.649}, "magnetic_order": "antiferromagnetic", "vCPU_hours": 0.96, "longest_run": "Our DFT code, PBEsol single point with band energies (10 atoms, 7×7×7 k-mesh, bands at 175 k-points, spin-polarised): 33 s on 16 vCPUs (AMD EPYC)"}, {"method": "revPBE", "program": "our DFT code", "values": {"volume": 13.22, "a": 5.664, "c": 14.275}, "magnetic_order": "antiferromagnetic", "vCPU_hours": 0.51, "longest_run": "Our DFT code, revPBE single point with band energies (10 atoms, 7×7×7 k-mesh, bands at 91 k-points, spin-polarised): 49 s on 16 vCPUs (AMD EPYC)"}, {"method": "RPBE", "program": "our DFT code", "values": {"volume": 13.39, "a": 5.682, "c": 14.372}, "magnetic_order": "antiferromagnetic", "vCPU_hours": 0.37, "longest_run": "Our DFT code, RPBE single point with band energies (10 atoms, 7×7×7 k-mesh, bands at 48 k-points, spin-polarised): 22 s on 4 vCPUs (Intel Xeon)"}], "GGAs with dispersion forces": [{"method": "BEEF-vdW", "program": "VASP 6.6.1", "values": {"volume": 13.04, "a": 5.655, "c": 14.127}, "magnetic_order": "antiferromagnetic"}, {"method": "optB86b-vdW", "program": "VASP 6.6.1", "values": {"volume": 12.34, "a": 5.581, "c": 13.728}, "magnetic_order": "antiferromagnetic"}, {"method": "optB88-vdW", "program": "VASP 6.6.1", "values": {"volume": 12.53, "a": 5.602, "c": 13.829}, "magnetic_order": "antiferromagnetic"}, {"method": "PBE+D3", "program": "our DFT code", "values": {"volume": 12.42, "a": 5.585, "c": 13.791}, "magnetic_order": "antiferromagnetic", "vCPU_hours": 0.96, "longest_run": "Our DFT code, PBE+D3 relaxation (10 atoms, 7×7×7 k-mesh, spin-polarised, 22 steps): 32 s on 16 vCPUs (Intel Xeon)"}, {"method": "rev-vdW-DF2", "program": "VASP 6.6.1", "values": {"volume": 12.39, "a": 5.586, "c": 13.761}, "magnetic_order": "antiferromagnetic"}, {"method": "revPBE+D3", "program": "our DFT code", "values": {"volume": 12.43, "a": 5.592, "c": 13.772}, "magnetic_order": "antiferromagnetic", "vCPU_hours": 0.47, "longest_run": "Our DFT code, revPBE+D3 single point (10 atoms, 9×9×9 k-mesh, spin-polarised): 28 s on 4 vCPUs (Intel Xeon)"}, {"method": "rVV10", "program": "VASP 6.6.1", "values": {"volume": 12.8, "a": 5.641, "c": 13.928}, "magnetic_order": "antiferromagnetic"}, {"method": "vdW-DF-cx", "program": "VASP 6.6.1", "values": {"volume": 12.17, "a": 5.561, "c": 13.636}, "magnetic_order": "antiferromagnetic"}, {"method": "vdW-DF2", "program": "VASP 6.6.1", "values": {"volume": 13.64, "a": 5.731, "c": 14.386}, "magnetic_order": "antiferromagnetic"}, {"method": "vdW-DF3-opt2", "program": "VASP 6.6.1", "values": {"volume": 12.32, "a": 5.578, "c": 13.72}, "magnetic_order": "antiferromagnetic"}], "meta-GGAs": [{"method": "LAK", "program": "VASP 6.6.1", "values": {"volume": 13.06, "a": 5.652, "c": 14.162}, "magnetic_order": "antiferromagnetic"}, {"method": "revTPSS", "program": "VASP 6.6.1", "values": {"volume": 12.29, "a": 5.575, "c": 13.705}, "magnetic_order": "antiferromagnetic"}, {"method": "r²SCAN", "program": "our DFT code", "values": {"volume": 12.45, "a": 5.578, "c": 13.867}, "magnetic_order": "antiferromagnetic", "vCPU_hours": 0.77, "longest_run": "Our DFT code, r²SCAN single point (20 atoms, 64 k-points, spin-polarised, light settings): 32 s on 16 vCPUs (AMD EPYC)"}, {"method": "r²SCAN", "program": "VASP 6.6.1", "values": {"volume": 12.43, "a": 5.575, "c": 13.854}, "magnetic_order": "antiferromagnetic"}, {"method": "r²SCAN+D3", "program": "our DFT code", "values": {"volume": 12.29, "a": 5.561, "c": 13.768}, "magnetic_order": "antiferromagnetic", "vCPU_hours": 0.54, "longest_run": "Our DFT code, r²SCAN+D3 single point (10 atoms, 400 k-points, spin-polarised): 25 s on 4 vCPUs (Intel Xeon)"}, {"method": "r²SCAN+D4", "program": "our DFT code", "values": {"volume": 12.32, "a": 5.564, "c": 13.786}, "magnetic_order": "antiferromagnetic", "vCPU_hours": 0.73, "longest_run": "Our DFT code, r²SCAN+D4 single point with band energies (10 atoms, 7×7×7 k-mesh, bands at 19 k-points, spin-polarised): 28 s on 16 vCPUs (Intel Xeon)"}, {"method": "r²SCAN+rVV10", "program": "our DFT code", "values": {"volume": 12.25, "a": 5.559, "c": 13.735}, "magnetic_order": "antiferromagnetic", "vCPU_hours": 0.53, "longest_run": "Our DFT code, r²SCAN+rVV10 single point (10 atoms, 7×7×7 k-mesh, spin-polarised): 20 s on 4 vCPUs (Intel Xeon)"}], "functionals with a Hubbard U": [{"method": "PBE+U", "program": "our DFT code", "values": {"volume": 12.96, "a": 5.636, "c": 14.127}, "magnetic_order": "antiferromagnetic", "vCPU_hours": 0.42, "longest_run": "Our DFT code, PBE+U single point with band energies (10 atoms, 7×7×7 k-mesh, bands at 19 k-points, spin-polarised): 27 s on 4 vCPUs (Intel Xeon)"}, {"method": "r²SCAN+U", "program": "our DFT code", "values": {"volume": 12.53, "a": 5.587, "c": 13.907}, "magnetic_order": "antiferromagnetic", "vCPU_hours": 0.49, "longest_run": "Our DFT code, r²SCAN+U single point (10 atoms, 7×7×7 k-mesh, spin-polarised): 27 s on 4 vCPUs (Intel Xeon)"}], "hybrid functionals": [{"method": "B3LYP", "program": "our DFT code", "values": {"volume": 13.11, "a": 5.641, "c": 14.278}, "magnetic_order": "antiferromagnetic", "vCPU_hours": 2.3, "longest_run": "Our DFT code, B3LYP single point with band energies (10 atoms, 4×4×4 k-mesh, bands at 3 k-points, spin-polarised): 78 s on 16 vCPUs (Intel Xeon)"}, {"method": "HSE06", "program": "our DFT code", "values": {"volume": 12.55, "a": 5.578, "c": 13.973}, "magnetic_order": "antiferromagnetic", "vCPU_hours": 2.7, "longest_run": "Our DFT code, HSE06 single point (10 atoms, 50 k-points, spin-polarised): 1.7 min on 16 vCPUs (Intel Xeon)"}, {"method": "HSE06+D3", "program": "our DFT code", "values": {"volume": 12.13, "a": 5.533, "c": 13.727}, "magnetic_order": "antiferromagnetic", "vCPU_hours": 2.2, "longest_run": "Our DFT code, HSE06+D3 relaxation (10 atoms, 50 k-points, spin-polarised, 6 steps): 1.9 min on 16 vCPUs (Intel Xeon)"}, {"method": "HSEsol", "program": "our DFT code", "values": {"volume": 12.11, "a": 5.526, "c": 13.739}, "magnetic_order": "antiferromagnetic", "vCPU_hours": 8.2, "longest_run": "Our DFT code, HSEsol relaxation (10 atoms, 50 k-points, spin-polarised, 9 steps): 17 min on 16 vCPUs (Intel Xeon)"}, {"method": "PBE0", "program": "our DFT code", "values": {"volume": 12.55, "a": 5.578, "c": 13.974}, "magnetic_order": "antiferromagnetic", "vCPU_hours": 2.5, "longest_run": "Our DFT code, PBE0 single point with band energies (10 atoms, 4×4×4 k-mesh, bands at 1 k-point, spin-polarised): 73 s on 16 vCPUs (Intel Xeon)"}, {"method": "r²SCAN0", "program": "our DFT code", "values": {"volume": 12.39, "a": 5.56, "c": 13.881}, "magnetic_order": "antiferromagnetic", "vCPU_hours": 2.5, "longest_run": "Our DFT code, r²SCAN0 relaxation (10 atoms, 50 k-points, spin-polarised, 7 steps): 63 s on 16 vCPUs (AMD EPYC)"}, {"method": "r²SCANh", "program": "our DFT code", "values": {"volume": 12.42, "a": 5.568, "c": 13.874}, "magnetic_order": "antiferromagnetic", "vCPU_hours": 2.3, "longest_run": "Our DFT code, r²SCANh relaxation (10 atoms, 50 k-points, spin-polarised, 6 steps): 78 s on 16 vCPUs (AMD EPYC)"}]}, "without_a_value": [{"methods": ["SCAN in VASP"], "why": "Our set-up doesn't run it."}, {"methods": ["OFR2 in VASP"], "why": "Our set-up doesn't run it."}]}